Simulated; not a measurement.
{"formula": "K3UCl6", "space_group": "P2_1/c", "property": "Bader charges", "method": {"name": "r²SCAN+U (U = 1 eV on uranium), with Bader's analysis of the density", "program": "our DFT code", "known_error": "In our tests on over 100 crystals, our DFT code's and VASP's mean charges of an element differed by 0.01 e in the median, and by about 0.3 e at most, in perchlorates, where our DFT code's match a calculation with all the electrons."}, "notes": ["A Bader charge is not an oxidation state: in a salt it's usually smaller, and in an alloy it also counts how the atoms share the space.", "Our own script averages the atoms' charges, and gives any maximum of the density on a bond between two like atoms of a non-metal or metalloid to those atoms.", "The values leave out spin–orbit coupling.", "The remaining notes are on the crystal's structure and ground state.", "The ground state's moments on uranium are the spins alone, without the orbital moments that spin–orbit coupling brings. The real moments on uranium, and their order, may be quite different, or they may vanish.", "In our tests on UO₂, CeO₂ and CeF₃, the gap in r²SCAN+U was about 1 to 3 eV too narrow (against the measured gaps in Chen and Kaltsoyannis, J. Phys. Chem. C 126, 11426, 2022; Lukens et al., Chemical Science, 2023; and Itoh et al., Journal of Luminescence, 2009).", "With spin–orbit coupling a gap in r²SCAN+U is usually too narrow, so it needn't be nearer the real one than the gap without.", "r²SCAN+U can choose the wrong magnetic order, or give one to a crystal that really has none."], "caution": "The crystal's structure or ground state is in some doubt; see the notes after the results.", "structure": {"cell": {"a": 7.494, "b": 8.048, "c": 12.875, "beta": 123.13}, "sites": [["K", "2a", 0, 0, 0], ["K", "4e", 0.2096, 0.0772, 0.7395], ["U", "2d", 0.5, 0, 0.5], ["Cl", "4e", 0.1424, 0.1795, 0.4416], ["Cl", "4e", 0.2464, 0.7161, 0.4173], ["Cl", "4e", 0.4035, 0.0665, 0.2632]], "relaxed_in": "r²SCAN+U (U = 1 eV on uranium)", "starting_structure": "a calculated one from the Alexandria database"}, "values": {"mean_charges_e": {"K": 0.87, "U": 2.13, "Cl": -0.79}, "mean_basin_volumes_Å3": {"K": 22.3, "U": 21.7, "Cl": 38.2}}, "ground_state": {"method": "r²SCAN+U", "program": "our DFT code", "energy_above_hull_meV_per_atom": 25, "magnetic_order": "ferromagnetic", "kind_of_order_is_decided_in_this_method": false}, "notes_on_the_results": {"notes": ["The basins leave out 2% of the cell, where the density is under 0.001 electrons per bohr³.", "The remaining notes are on the crystal's structure and ground state.", "The magnetic order is undecided, since the lowest states are too close to rank with confidence. The spins lie 7.5 Å or more apart and hardly couple, so they would be paramagnetic at all but the lowest temperatures."]}, "run_times": {"this_property": ["Our DFT code, r²SCAN+U single point with Bader charges (20 atoms, 72 k-points, spin-polarised): 61 s on 16 vCPUs (Intel Xeon)."]}}